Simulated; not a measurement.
{"title": "CH₃* + H* → CH₄(g), at two neighbouring rebonded atoms at a step's foot (Ge–CH₃ and Ge–H) on otherwise Cl-covered Si(001)-2×1 with rebonded SB steps", "sort": "recombinative desorption", "process": "epitaxy on Si from the vapour, or its doping, pretreatment or contamination", "equation": "CH₃* + H* → CH₄(g)", "surface": "Cl-covered Si(001)-2×1 with rebonded SB steps: a strip of the top layer, three dimers long, that repeats every eight surface spacings. The steps cross its dimer rows, and the lower terrace's first atoms are bonded to their edges. Each dangling bond bears Cl, except at the reacting site. The site is two neighbouring rebonded atoms at a step's foot (Ge and Ge), of which the first bears CH₃ and the second H. In the equation, * marks a group on the surface.", "series": [{"series": "recombinative desorption, as the face changes (reaction: CH₃* + H* → CH₄(g); crystal: Si; cover of the other sites: Cl; site's atoms: Ge and Ge)", "what_changes": "the face", "here": "(001)-2×1 with rebonded SB steps, at two neighbouring rebonded atoms at a step's foot (Ge–CH₃ and Ge–H)"}, {"series": "recombinative desorption, as the reaction changes (crystal: Si; face: (001)-2×1 with rebonded SB steps; cover of the other sites: Cl; site: two neighbouring rebonded atoms at a step's foot; site's atoms: Ge and Ge)", "what_changes": "the reaction", "here": "CH₃* + H* → CH₄(g), at two neighbouring rebonded atoms at a step's foot (Ge–CH₃ and Ge–H)"}, {"series": "recombinative desorption, as the cover of the other sites changes (reaction: CH₃* + H* → CH₄(g); crystal: Si; face: (001)-2×1 with rebonded SB steps; at two neighbouring rebonded atoms at a step's foot (Ge–CH₃ and Ge–H))", "what_changes": "the cover of the other sites", "here": "Cl"}, {"series": "recombinative desorption, as the site's atoms change (reaction: CH₃* + H* → CH₄(g); crystal: Si; face: (001)-2×1 with rebonded SB steps; cover of the other sites: Cl; site: two neighbouring rebonded atoms at a step's foot)", "what_changes": "the site's atoms", "here": "at two neighbouring rebonded atoms at a step's foot (Ge–CH₃ and Ge–H)"}], "method": {"slab": "The slab has 7 atomic layers, and was built at the bulk's r²SCAN+rVV10 lattice constants. Its lowest two layers are held, as is the underside's ending of H. The top's reconstruction and cover were chosen, and weren't tested against others. For this record DFT relaxed all but the 128 held atoms of the slab's 299 (Ge₂Si₂₀₂CH₆₈Cl₂₆), in a periodic cell of 15.37 by 30.75 Å at 90° (4.73 nm²) that is 25 Å high.", "dft": "Plane-wave PAW DFT in our DFT code, with a cutoff of 510 eV (around which the plane waves fade out), the single k-point (0.25, 0.25), Gaussian smearing of 0.02 eV and a dipole correction. Each gas is one molecule in a box, at the same cutoff. Structures were converged on r²SCAN+rVV10's own forces, to 0.03 eV/Å unless a doubt says otherwise, by our optimiser, in which a learned potential only chooses the next point. Each energy is then a single point with a search for lower electronic states, magnetic ones included. The values in HSE06-D3(BJ), rev-vdW-DF2 and RPBE are such single points on r²SCAN+rVV10's structures, and not those methods' own minima or saddles. RPBE has no dispersion term, so can put a state that dispersion binds, as it does a large adsorbed molecule, far too high.", "search": "Paths were searched with the potential PET-MAD (PET-MAD-S 1.6, learned from r²SCAN without spin), with D3(BJ) added. From 1 choice of reacting atoms it relaxed 99 poses with the bonds half made, tried to climb from 5 of them to saddles, and drove the bonds from 10 other starts, and found 15 paths, repeats included. One of the lowest paths was then tried in DFT. Each saddle has a negative curvature in DFT, and was followed down on both sides. A lower path, or another reaction altogether, may exist.", "clusters": "A value “on a cluster” is the slab's in HSE06-D3(BJ), plus the named method's less HSE06-D3(BJ)'s on CH18Ge2Si7, which is cut from each structure around the reacting atoms, with H on its 14 cut bonds. A gas is its own cluster. Those runs are our DFT code's, all-electron and scalar-relativistic, with the functionals in x2c-TZVPPall with added diffuse functions, and with no counterpoise correction. CCSD(T) is on restricted Hartree–Fock orbitals, with a frozen core and frozen natural orbitals, in x2c-TZVPPall, and MP2 adds the step to x2c-QZVPPall with diffuse functions, without extrapolating. Whatever the cluster leaves out, such as most of a molecule's binding by dispersion, stays the hybrid's. As a test of the cut, the change from r²SCAN+rVV10 to HSE06-D3(BJ) in the barrier differs by 0.00 eV between cluster and slab, or 0% of that value.", "zero_point_terms": "They are harmonic, from the vibrations of 12 atoms at and around the reacting bonds, with all the others held. Each is for r²SCAN+rVV10's own states, and needn't suit a method whose value is between others."}, "known_errors": ["This sort of step missed our check against measurements. Against 6 measured barriers to the desorption of H₂ from Si, Ge and diamond, and of HCl and HBr from Ge, with zero-point terms added and the lowest of our mechanisms for each, r²SCAN+rVV10 was off by 0.33 eV on average (15% of their mean size), and too high in 4. On the same structures the error was 0.34 eV (15%) in HSE06-D3(BJ), 0.43 eV (19%) in rev-vdW-DF2, 0.49 eV (21%) in RPBE. Of 8 differences over 0.3 eV between those cases, r²SCAN+rVV10 had the right sign in 8, and was off by 0.63 eV (39%) on average. Most of the references rest on desorption peaks with an assumed prefactor, and are uncertain by about 15%. The largest misses, on diamond, are each for one mechanism. ", "In 94 random steps of this kind, a second search with two to four times the tries found a path more than 0.1 eV lower, or one with no barrier, in 6, where barriers averaged 1.0 eV. Six slower ones hadn't ended, and neither search can find a mechanism that wasn't among its routes.", "On our structures, mostly of non-metals, VASP's single points repeated 133 of r²SCAN+rVV10's barriers to 0.008 eV on average (1% of their mean size), and 159 reaction energies to 0.012 eV (1%). A finer k-mesh moved such values by under 0.01 eV on average (under 1%), and by 0.17 eV at most.", "Energies are electronic ones, extrapolated to no smearing, with no zero-point, thermal or entropy terms and no spin–orbit coupling. They hold for this slab and coverage, and the slab's size wasn't varied for this case."], "doubts": ["Some of these results are doubtful; see the notes after them."], "reacting_bonds": {"site_and_mechanism": "the two groups join and leave", "bonds_to_form": ["C296–H295"], "bonds_to_break": ["Ge23–C296", "Ge24–H295"]}, "outcome": "One saddle was found on the path.", "values": [{"quantity": "barrier", "definition": "The energy of the saddle less that of the surface before the step.", "eV": {"r²SCAN+rVV10": 2.42, "CCSD(T) on a cluster": 2.75, "HSE06-D3(BJ)": 2.48, "rev-vdW-DF2": 2.17, "RPBE": 2.21, "ωB97M-V on a cluster": 2.78}, "agreement": "The slab's 3 methods with dispersion span 0.31 eV, or 13% of r²SCAN+rVV10's value.", "zero_point_term_to_add_eV": {"r²SCAN+rVV10": -0.11}}, {"quantity": "reverse barrier", "definition": "The energy of the saddle less that of the path's end.", "eV": {"r²SCAN+rVV10": 1.13, "CCSD(T) on a cluster": 1.36, "HSE06-D3(BJ)": 1.24, "rev-vdW-DF2": 1.23, "RPBE": 1.34, "ωB97M-V on a cluster": 1.41}, "agreement": "The slab's 3 methods with dispersion span 0.11 eV, or 10% of r²SCAN+rVV10's value.", "zero_point_term_to_add_eV": {"r²SCAN+rVV10": -0.13}}, {"quantity": "reaction energy", "definition": "The energy of the products apart less that of the surface before the step. It's negative where the step releases energy. The surface after is the lowest of 3 relaxed forms.", "eV": {"r²SCAN+rVV10": 1.42, "CCSD(T) on a cluster": null, "HSE06-D3(BJ)": 1.47, "rev-vdW-DF2": 1.28, "RPBE": 0.9, "ωB97M-V on a cluster": null}, "agreement": "The slab's 3 methods with dispersion agree on the sign, and span 0.19 eV, or 13% of r²SCAN+rVV10's value. RPBE, without dispersion, has the same sign as r²SCAN+rVV10.", "zero_point_term_to_add_eV": {"r²SCAN+rVV10": 0.01}}, {"quantity": "reaction energy before anything leaves", "definition": "The energy of the path's end less that of the surface before the step.", "eV": {"r²SCAN+rVV10": 1.29, "CCSD(T) on a cluster": 1.39, "HSE06-D3(BJ)": 1.24, "rev-vdW-DF2": 0.94, "RPBE": 0.87, "ωB97M-V on a cluster": 1.37}, "agreement": "The slab's 3 methods with dispersion agree on the sign, and span 0.35 eV, or 27% of r²SCAN+rVV10's value. RPBE, without dispersion, has the same sign as r²SCAN+rVV10.", "zero_point_term_to_add_eV": {"r²SCAN+rVV10": 0.02}}, {"quantity": "desorption energy of what leaves", "definition": "The energy of the products apart less that of the path's end. It includes the surface's relaxation afterwards, and no barrier to it was searched for.", "eV": {"r²SCAN+rVV10": 0.13, "CCSD(T) on a cluster": null, "HSE06-D3(BJ)": 0.23, "rev-vdW-DF2": 0.34, "RPBE": 0.03, "ωB97M-V on a cluster": null}, "agreement": "The slab's 3 methods with dispersion agree on the sign, and span 0.21 eV, or 162% of r²SCAN+rVV10's value.", "zero_point_term_to_add_eV": {"r²SCAN+rVV10": -0.01}}], "rate_constants": {"about": "log₁₀ of rates in s⁻¹ over one saddle at one site, by harmonic transition-state theory. Each takes its method's energies, and r²SCAN+rVV10's quantum vibrations of the atoms that the zero-point terms cover, with those under 50 cm⁻¹ raised to that. The spread is that of the methods with dispersion. It isn't the whole error, since tunnelling, other paths, anharmonic motion and the other atoms' entropy are left out. None is given where a barrier is too low for the theory, or from a molecule that the method binds by under 3kT. They haven't been checked against measurements, and aren't rates of growth or etching.", "tables": [{"of": "From the surface before the step over the saddle.", "rates": [{"celsius": 400, "log10_per_second": {"r²SCAN+rVV10": -4.4, "CCSD(T) on a cluster": -6.9, "HSE06-D3(BJ)": -4.8, "rev-vdW-DF2": -2.5, "RPBE": -2.8, "ωB97M-V on a cluster": -7.1}, "spread_in_decades": 4.6}, {"celsius": 600, "log10_per_second": {"r²SCAN+rVV10": -0.3, "CCSD(T) on a cluster": -2.3, "HSE06-D3(BJ)": -0.7, "rev-vdW-DF2": 1.1, "RPBE": 0.9, "ωB97M-V on a cluster": -2.4}, "spread_in_decades": 3.5}, {"celsius": 800, "log10_per_second": {"r²SCAN+rVV10": 2.2, "CCSD(T) on a cluster": 0.6, "HSE06-D3(BJ)": 1.9, "rev-vdW-DF2": 3.4, "RPBE": 3.2, "ωB97M-V on a cluster": 0.5}, "spread_in_decades": 2.9}, {"celsius": 1000, "log10_per_second": {"r²SCAN+rVV10": 3.9, "CCSD(T) on a cluster": 2.6, "HSE06-D3(BJ)": 3.7, "rev-vdW-DF2": 5.0, "RPBE": 4.8, "ωB97M-V on a cluster": 2.5}, "spread_in_decades": 2.5}]}, {"of": "Backwards from the path's end over the saddle. The molecule can desorb instead, so this doesn't rank gases by how readily they react.", "rates": [{"celsius": 400, "log10_per_second": {"r²SCAN+rVV10": null, "CCSD(T) on a cluster": null, "HSE06-D3(BJ)": 2.0, "rev-vdW-DF2": 2.1, "RPBE": null, "ωB97M-V on a cluster": null}}, {"celsius": 600, "log10_per_second": {"r²SCAN+rVV10": null, "CCSD(T) on a cluster": null, "HSE06-D3(BJ)": null, "rev-vdW-DF2": 4.0, "RPBE": null, "ωB97M-V on a cluster": null}}, {"celsius": 800, "log10_per_second": {"r²SCAN+rVV10": null, "CCSD(T) on a cluster": null, "HSE06-D3(BJ)": null, "rev-vdW-DF2": 5.1, "RPBE": null, "ωB97M-V on a cluster": null}}]}]}, "notes": ["CCSD(T) on a cluster gave no energy for the surface after the step. A closed shell or a doublet on the cluster can't stand for the slab's spin.", "HSE06-D3(BJ)'s values, and those on a cluster that build on them, are less sure, since the program warned of the saddle (dispersion reference change).", "ωB97M-V on a cluster gave no energy for the surface after the step. A closed shell or a doublet on the cluster can't stand for the slab's spin."], "states": {"about": "All of these are r²SCAN+rVV10's, unless a key names another method. An atom's number is its place in the cell, and a bonded neighbour is any atom within about 1.3 times the sum of the covalent radii, which at a saddle can be a mere contact. Energies count from the surface before the step, with any arriving gas far away. An imaginary wavenumber is from DFT's curvature along a direction that the optimiser's model gave, so its size is a lower limit. Stiff vibrations are the harmonic ones above 1300 cm⁻¹, of the atoms around the reacting bonds alone. Bader's charges are left out where their basins were doubtful, and on a slab with covalent bonds between like atoms, where their signs can mislead. Löwdin's are on another scale, and are too positive by the electrons that their orbitals miss, as their mean shows. Atoms' moments are Hirshfeld's. A slab's gap and edges are those of the whole thin slab at its k-points, surface states and underside included, so they aren't the material's own. Those points omit Γ, so they can overstate even the slab's gap, and serve only to compare states. Where a molecule has no bound empty level, its LUMO is a state of its box. The dipole is the whole cell's, and is positive where its positive end is on top.", "in_order": [{"state": "the surface before the step", "is": "a minimum", "energy_eV": 0.0, "lengths_Å": {"C296–H295": 3.81, "Ge23–C296": 1.96, "Ge24–H295": 1.53}, "stiff_vibrations_per_cm": [1446, 1448, 2077, 3036, 3133, 3143], "bonded_neighbours_Å": {"Ge23": "C296 1.96, Si55 2.43, Si54 2.44, Si27 2.56", "Ge24": "H295 1.53, Si55 2.42, Si56 2.43, Si28 2.55", "H295": "Ge24 1.53", "C296": "H299 1.09, H298 1.09, H297 1.09, Ge23 1.96"}, "loewdin_charges_e": {"Ge23": 0.27, "Ge24": 0.06, "H295": 0.0, "C296": -0.67, "mean of all atoms": 0.04}, "gap_eV": {"r²SCAN+rVV10": 1.32, "HSE06-D3(BJ)": 1.77}, "band_edges_from_the_vacuum_eV": {"r²SCAN+rVV10": {"highest_filled": -6.13, "lowest_empty": -4.81}, "HSE06-D3(BJ)": {"highest_filled": -6.45, "lowest_empty": -4.68}}, "dipole_e_Å": -1.95}, {"state": "the path's start", "is": "a minimum", "energy_eV": 0.0, "lengths_Å": {"C296–H295": 3.81, "Ge23–C296": 1.96, "Ge24–H295": 1.53}}, {"state": "the saddle", "is": "a saddle", "energy_eV": 2.42, "lengths_Å": {"C296–H295": 1.42, "Ge23–C296": 2.22, "Ge24–H295": 1.91}, "angles_deg": {"Ge23–C296–H295": 78, "Ge24–H295–C296": 174}, "imaginary_wavenumber_per_cm": 1267, "stiff_vibrations_per_cm": [1348, 1423, 1468, 2846, 3039, 3132], "bonded_neighbours_Å": {"Ge23": "C296 2.22, Si55 2.40, Si54 2.49, Si27 2.56", "Ge24": "H295 1.91, Si55 2.43, Si56 2.51, Si28 2.59", "H295": "Ge24 1.91", "C296": "H298 1.09, H297 1.09, H299 1.11, Ge23 2.22"}, "loewdin_charges_e": {"Ge23": 0.22, "Ge24": -0.13, "H295": 0.16, "C296": -0.67, "mean of all atoms": 0.04}, "gap_eV": {"r²SCAN+rVV10": 1.29, "HSE06-D3(BJ)": 1.71}, "dipole_e_Å": -1.86}, {"state": "the path's end", "is": "a minimum", "energy_eV": 1.29, "lengths_Å": {"C296–H295": 1.09, "Ge23–C296": 3.1, "Ge24–H295": 3.18}, "stiff_vibrations_per_cm": [1315, 1341, 1534, 1548, 2983, 3068, 3110, 3159], "bonded_neighbours_Å": {"Ge23": "Si55 2.39, Si54 2.42, Si27 2.54", "Ge24": "Si55 2.48, Si56 2.51, Si28 2.68", "H295": "C296 1.09", "C296": "H297 1.09, H298 1.09, H295 1.09, H299 1.09"}, "loewdin_charges_e": {"Ge23": 0.21, "Ge24": -0.12, "H295": 0.19, "C296": -0.62, "mean of all atoms": 0.04}, "gap_eV": {"r²SCAN+rVV10": 1.01, "HSE06-D3(BJ)": 1.35}, "dipole_e_Å": -1.96}, {"state": "the surface after the step", "is": "a minimum", "bonded_neighbours_Å": {"Ge23": "Si55 2.43, Si54 2.44, Si27 2.58", "Ge24": "Si55 2.43, Si56 2.44, Si28 2.58"}, "loewdin_charges_e": {"Ge23": 0.01, "Ge24": 0.01, "mean of all atoms": 0.04}, "moments_muB": {"cell": 0.0, "Ge23": 0.52, "Ge24": -0.52}, "gap_eV": {"r²SCAN+rVV10": 1.04, "HSE06-D3(BJ)": 1.38}, "band_edges_from_the_vacuum_eV": {"r²SCAN+rVV10": {"highest_filled": -6.01, "lowest_empty": -4.96}, "HSE06-D3(BJ)": {"highest_filled": -6.24, "lowest_empty": -4.86}}, "dipole_e_Å": -2.05}, {"state": "the leaving gas", "is": "a molecule of CH₄", "lengths_Å": {"C296–H295": 1.09}, "bonded_neighbours_Å": {"H295": "C296 1.09", "C296": "H299 1.09, H297 1.09, H298 1.09, H295 1.09"}, "loewdin_charges_e": {"H295": 0.21, "C296": -0.65, "mean of all atoms": 0.04}, "homo_lumo_gap_eV": {"r²SCAN+rVV10": 9.73, "HSE06-D3(BJ)": 10.18}}]}, "structures": {"about": "Positions in Å of the reacting groups and the atoms that hold them, with the vacuum along +z. The slab is periodic in its plane, so two bonded atoms may be printed a cell apart. The minima and saddles are r²SCAN+rVV10's.", "the path's start": "Ge23 7.70 10.60 13.83; Ge24 11.52 10.61 13.78; Si27 7.74 13.14 13.59; Si28 11.48 13.15 13.59; Si54 5.75 9.87 12.55; Si55 9.60 9.84 12.52; Si56 13.47 9.87 12.54; H295 11.52 10.10 15.23; C296 7.74 9.95 15.68; H297 7.63 8.87 15.69; H298 8.69 10.23 16.14; H299 6.92 10.40 16.24", "the saddle": "Ge23 7.90 10.63 13.65; Ge24 11.37 10.56 13.99; Si27 7.77 13.18 13.57; Si28 11.46 13.12 13.59; Si54 5.78 9.84 12.61; Si55 9.75 9.85 12.33; Si56 13.37 9.86 12.65; H295 9.80 10.21 15.02; C296 8.56 9.98 15.67; H297 8.87 8.96 15.88; H298 8.84 10.68 16.46; H299 7.45 9.94 15.76", "the path's end": "Ge23 7.78 10.70 13.40; Ge24 11.56 10.48 14.19; Si27 7.74 13.24 13.56; Si28 11.48 13.11 13.65; Si54 5.71 9.83 12.51; Si55 9.82 9.79 12.55; Si56 13.39 9.88 12.58; H295 8.84 10.08 15.79; C296 7.94 9.84 16.38; H297 8.01 8.80 16.69; H298 7.91 10.51 17.24; H299 7.02 9.97 15.81"}, "notes_on_the_results": {"doubts": ["A further relaxation, which began with an unpaired electron on each lone dangling bond, lowered the surface after the step by 0.10 eV in r²SCAN+rVV10, and the values use that form. The way to it wasn't calculated, and any other state with two such bonds may be too high by about as much."]}, "run_times": ["relaxations with the learned potential PET-MAD and D3(BJ) (299 atoms): 64 s on 8 vCPUs (AMD EPYC).", "search for the step's paths with the learned potential PET-MAD and D3(BJ) (299 atoms): 5,800 s on 16 vCPUs (AMD EPYC).", "r²SCAN+rVV10 relaxation in our DFT code, with the learned potential PET-MAD choosing the steps, 6 runs (294 to 301 atoms): 255 to 578 s each on 16 vCPUs (AMD EPYC, Intel Xeon).", "a run of our DFT code that needed more memory, 6 runs (294 to 299 atoms): 136 to 463 s each on 16 vCPUs (AMD EPYC, Intel Xeon).", "r²SCAN+rVV10 single point in our DFT code, with a search for lower electronic states, 11 runs (294 to 299 atoms): 248 to 2,278 s each on 32 vCPUs (AMD EPYC, Intel Xeon).", "r²SCAN+rVV10 search for saddles and their ends in our DFT code, with the learned potential PET-MAD choosing the steps (299 atoms): 1,905 s on 32 vCPUs (AMD EPYC).", "r²SCAN+rVV10 relaxation of a molecule in our DFT code, with the learned potential PET-MAD choosing the steps (5 atoms): 15 s on 8 vCPUs (AMD EPYC).", "r²SCAN+rVV10 single point of a molecule in our DFT code, with a search for lower electronic states (5 atoms): 12 s on 8 vCPUs (AMD EPYC).", "r²SCAN+rVV10 relaxation in our DFT code, with the learned potential PET-MAD choosing the steps, 3 runs (294 to 299 atoms): 1,291 to 2,258 s each on 32 vCPUs (Intel Xeon).", "rev-vdW-DF2 single point of a molecule in our DFT code, with a search for lower electronic states (5 atoms): 31 s on 8 vCPUs (Intel Xeon).", "RPBE single point of a molecule in our DFT code, with a search for lower electronic states (5 atoms): 19 s on 8 vCPUs (Intel Xeon).", "HSE06-D3(BJ) single point of a molecule in our DFT code, with a search for lower electronic states (5 atoms): 76 s on 8 vCPUs (Intel Xeon).", "rev-vdW-DF2 single point in our DFT code, with a search for lower electronic states (299 atoms): 444 s on 32 vCPUs (AMD EPYC 9755).", "RPBE single point in our DFT code, with a search for lower electronic states (299 atoms): 319 s on 16 vCPUs (AMD EPYC).", "HSE06-D3(BJ) single point in our DFT code, with a search for lower electronic states (299 atoms): 3,359 s on 32 vCPUs (Intel Xeon).", "rev-vdW-DF2 single points on 3 structures in our DFT code, with a search for lower electronic states (299 atoms): 1,772 s on 32 vCPUs (Intel Xeon).", "RPBE single points on 3 structures in our DFT code, with a search for lower electronic states (299 atoms): 2,810 s on 32 vCPUs (Intel Xeon).", "HSE06-D3(BJ) single points on 3 structures in our DFT code, with a search for lower electronic states (299 atoms): 6,358 s on 60 vCPUs (Intel Xeon).", "r²SCAN+rVV10 force constants by finite differences in our DFT code (294 atoms): 9,881 s on 32 vCPUs (Intel Xeon).", "r²SCAN+rVV10 force constants by finite differences in our DFT code, 3 runs (299 atoms): 2,770 to 4,527 s each on 16 vCPUs (AMD EPYC, Intel Xeon).", "r²SCAN+rVV10 force constants by finite differences in our DFT code (5 atoms): 123 s on 8 vCPUs (Intel Xeon).", "single points of a molecule or a capped cluster in HSE06-D3(BJ), ωB97M-V, r²SCAN+rVV10, in a triple-zeta basis, in our DFT code, 4 runs (5 to 28 atoms): 8 to 113 s each on 8 vCPUs (AMD EPYC, Intel Xeon).", "CCSD(T) of a molecule or a capped cluster in a triple-zeta basis, with MP2 in a quadruple-zeta one, in our DFT code, 3 runs (28 atoms): 276 to 657 s each on 32 vCPUs (AMD EPYC 9755, Intel Xeon).", "CCSD(T) of a molecule or a capped cluster in a triple-zeta basis, with MP2 in a quadruple-zeta one, in our DFT code (5 atoms): 10 s on 8 vCPUs (Intel Xeon)."]}